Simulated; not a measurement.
{"formula": "Ir6Ga5Al", "space_group": "Immm", "property": "plasma frequency and Fermi velocity", "method": {"name": "r²SCAN", "program": "The DFT code and BoltzTraP2 26.3.1", "known_error": "In our tests on 28 metals, its plasma frequencies missed the measured ones by 13% in the median and were mostly too high, most of all in the magnets Fe and FeSn, at 1.7 and 2.6 times the measured."}, "notes": ["BoltzTraP2 interpolated the bands from 4063 irreducible k-points. The sums over the Fermi surface are at 300 K, without spin–orbit coupling. The plasma frequency is Drude's, unscreened. All electrons are taken to have one mean free path λ, which isn't calculated. Correlations that make electrons heavier are left out."], "values": {"plasma_frequency_eV": 4.61, "rms_fermi_velocity_1e5_m_per_s": 6.77, "resistivity_times_mean_free_path_1e-16_ohm_m2": 19.1, "lowest_plasma_frequency_eV": 4.5, "highest_plasma_frequency_eV": 4.8, "resistivity_times_mean_free_path_along_best_axis_1e-16_ohm_m2": 18.5, "resistivity_times_mean_free_path_along_worst_axis_1e-16_ohm_m2": 19.9}, "structure": {"cell": {"a": 4.268, "b": 6.048, "c": 12.815}, "sites": [["Ir", "4g", 0, 0.2508, 0], ["Ir", "8l", 0, 0.2495, 0.3337], ["Ga", "2b", 0, 0.5, 0.5], ["Ga", "4i", 0, 0, 0.1669], ["Ga", "4j", 0.5, 0, 0.3348], ["Al", "2c", 0.5, 0.5, 0]], "relaxed_in": "r²SCAN", "starting_structure": "a calculated one from the Alexandria database"}, "ground_state": {"method": "r²SCAN", "program": "dft", "energy_above_hull_meV_per_atom": 15, "magnetic_order": "none"}, "notes_on_the_results": {"notes": ["The plasma frequency is 4.80 eV along a, 4.53 along c and 4.50 along b, with a root mean square of 4.61. On their own k-mesh, these sums have 0.24 states per eV and atom at the Fermi level.", "The resistivity times λ is 18.5 × 10⁻¹⁶ Ω m² along a, 18.9 along b and 19.9 along c, with a harmonic mean of 19.1."]}, "run_times": {"this_property": ["r²SCAN single point with band energies, 13 runs (12 atoms, 243 k-points): from 9 s (bands at 192 k-points) to 30 s (bands at 1,015 k-points) on 16 vCPUs (AMD EPYC), summing to 4.8 min.", "BoltzTraP2, band interpolation and Boltzmann transport, 4 runs (12 atoms, 8 bands): from 16 s (192 irreducible k-points) to 24 s (560 irreducible k-points) on 4 vCPUs (AMD EPYC), summing to 79 s.", "BoltzTraP2, band interpolation and Boltzmann transport (12 atoms, 8 bands, 4,063 irreducible k-points): 1.8 min on 32 vCPUs (AMD EPYC).", "Together these used 2.3 vCPU-hours."]}}